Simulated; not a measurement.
{"material": "amorphous SiO₂/largely crystalline HfO₂ with an oxide layer of 50% W and 50% Yb, at 10.9×10¹⁴ cations/cm²", "family": "thinner and thicker dipole layers between amorphous silica and largely crystalline hafnia", "design": {"dopant": "Yb", "codopant": "W", "share": 50, "cations": 12}, "added_cations_1e14_per_cm2": {"W": 5.44, "Yb": 5.44}, "method": "Learned potentials made this structure. NEP89 quenched the two films, and PET-MAD relaxed them, and then, with every mass set to 25 u, melted the middle of the stack at 5000 K, held it at 3200 K for 4.5 ps, cooled it to 1400 K in 9 ps and then to 100 K, and relaxed it. r²SCAN in VASP at 420 eV (PAW, Γ point, dipole correction) then relaxed it for up to 12 steps, towards 0.12 eV/Å. Atoms tagged 0 stayed where the potentials put them, and those tagged 2 moved as one body. A threshold shift is the vacuum step of a blank, which is the same stack with a layer of HfO₂, less this stack's. The learned potential is poor for open 4f shells, so it melted Lu in place of Yb, and only the DFT relaxation tells the two apart. There Yb is trivalent, with its 4f electrons held in the core, so their levels are left out of the gap. Our DFT code has no PAW file of Eu, Gd or Yb with 4f in the core, so VASP calculated these cells. The undoped ones are our DFT code's. The blank's layer has as many cations as this one. What HSE06 adds to the blank is taken from a blank with eight. No cell was tested for whether bonds still join the silica to the hafnia.", "check_against_measurements": "At this dose the method failed its check. With La, Al and Y, mean shifts from the blank were 0.37 V off, where predicting no shift gives 0.29, though the three came out in the measured order. From the stack with no layer, which wasn't the check's zero, they were 0.20 V off. The measured values were interpolated or scaled from other doses, and the other elements and quantities are unchecked at this one. No measured shift was compared for W. No measured shift was compared for Yb.", "limits": "There is no silicon channel, gate metal or fixed charge, and the layer was put at the interface by hand. The potentials have no explicit long-range electrostatics. PET-MAD's energies favour large dipoles more than r²SCAN's do, so it probably exaggerates differences between layers. The slab's free faces can set its gap. The melt's height is fixed by an assumed volume for each oxide, which the added thickness mostly repeats.", "note": "This is one small glass. Its step scatters from glass to glass by 0.6 to 1.2 V, depending on the layer, so only the mean of many is a prediction. A state's shares are of its weight inside VASP's PAW spheres, and another division would give other shares.", "zero_of_the_shifts": "The blank only adds HfO₂ to HfO₂, which should shift nothing, yet its vacuum step lies 0.41 ± 0.05 V from that of the stack with no layer, for an unknown cause. So the zero of these shifts is unsure by about that much, and those from the blank were mostly more negative than the measured ones. This layer's mean shift is negative from the blank and positive from the stack with no layer, so the calculation doesn't show which way it moves a threshold.", "threshold_shift_of_all_cells_V": {"mean": -0.281, "standard_error": 0.092, "cells": 128, "mean_from_the_stack_with_no_layer": 0.129}, "r2SCAN": {"vacuum_step_hafnia_less_silica_eV": -0.074, "slab_gap_eV": 2.649, "highest_filled_state_shares": {"O": 0.94, "Si": 0.0, "Hf": 0.06, "Yb": 0.0, "W": 0.0}, "lowest_empty_state_shares": {"O": 0.21, "Si": 0.0, "Hf": 0.06, "Yb": 0.04, "W": 0.68}, "threshold_shift_V": -1.01, "largest_force_left_eV_per_angstrom": 0.15, "dopants": {"W": {"effective_coordination_number": 4.58, "oxygen_bond_angstrom": 1.842, "share_of_its_oxygens_on_Si": 0.04, "share_of_its_oxygens_on_Hf": 0.38}, "Yb": {"effective_coordination_number": 5.28, "oxygen_bond_angstrom": 2.213, "share_of_its_oxygens_on_Si": 0.25, "share_of_its_oxygens_on_Hf": 0.17}}, "Si_O_Si_bridges": 44, "oxygens_on_one_Si": 8, "O_O_bonds": 0}, "structure_from_the_learned_potentials": {"cell_angstrom": [10.5, 10.5, 32.0], "elements": "O O O Si O O Si O O Si Si Si O O Si Si O Si O Si O Si Si Si O O Si O Si O O O Si Si O O Si O O Si O O Si O O O O O O O O O O Si O Si Si O O Si O O O O O O O O Si O O O O O O O Hf Hf Hf Hf Hf Hf O Hf O Hf O O O O Hf O Hf O O O Hf O O Hf O O O O O O Hf Hf O O O O Hf Hf O O O O O O O O O O Hf O O O O O Hf Hf Hf Hf O Hf O Hf O O O O O Hf Yb W W O Yb O O O O W W O O O W O Yb O O O O O O O O O Yb O Yb O O O O O Yb O W O O", "tags": "100100001000001110111101111100100010100001000010111100110001100001110101211222212111111212221122221122111111212121212111212221212211222212121221111111111111111111111111111111111111111", "positions_angstrom": [[0.381, 0.845, 12.405], [1.394, 6.51, 7.647], [8.62, 4.161, 5.39], [4.679, 2.302, 15.112], [8.257, 10.079, 8.93], [5.277, 7.773, 5.862], [3.845, 8.242, 6.43], [9.301, 0.424, 6.828], [5.286, 8.226, 10.429], [4.896, 7.31, 9.14], [1.675, 0.043, 9.016], [8.517, 4.153, 8.518], [9.757, 8.275, 7.561], [2.667, 0.768, 7.979], [7.574, 0.677, 9.978], [5.637, 4.262, 12.961], [7.208, 4.506, 12.735], [6.628, 7.547, 6.716], [4.216, 6.047, 9.91], [1.926, 0.527, 12.08], [3.936, 2.195, 9.996], [9.422, 1.518, 12.299], [4.367, 3.67, 6.433], [6.62, 8.602, 11.278], [8.795, 1.204, 10.878], [0.838, 4.39, 16.579], [9.009, 6.439, 10.582], [5.952, 6.371, 17.024], [2.022, 5.938, 6.265], [6.277, 7.185, 8.283], [6.758, 10.186, 10.949], [3.202, 4.806, 6.298], [3.911, 0.792, 6.968], [8.727, 9.536, 7.479], [6.621, 2.008, 9.643], [3.847, 7.892, 8.034], [8.821, 4.534, 12.906], [3.892, 2.138, 6.01], [4.679, 3.568, 8.022], [0.535, 7.675, 8.368], [0.061, 2.708, 6.559], [5.129, 3.072, 12.004], [7.195, 4.681, 6.06], [7.486, 8.92, 6.648], [1.434, 8.998, 8.612], [0.747, 5.16, 5.548], [8.526, 0.977, 13.561], [3.81, 9.864, 6.187], [10.294, 7.055, 9.757], [4.815, 5.601, 12.548], [6.372, 8.66, 12.897], [2.746, 1.903, 12.319], [7.202, 4.192, 7.598], [10.064, 4.243, 6.21], [7.871, 7.598, 10.873], [3.582, 5.807, 11.429], [5.148, 2.332, 8.951], [7.341, 6.294, 5.999], [0.371, 0.977, 8.814], [3.637, 2.882, 11.411], [2.115, 0.061, 10.546], [2.702, 7.331, 5.675], [9.688, 4.899, 7.661], [8.979, 2.593, 8.635], [5.714, 4.137, 5.582], [2.559, 6.892, 11.959], [2.905, 4.314, 11.31], [8.382, 5.101, 9.832], [9.943, 1.676, 7.683], [5.361, 3.644, 14.458], [5.21, 1.019, 7.964], [2.507, 9.833, 12.992], [10.039, 0.826, 26.61], [3.281, 7.045, 22.774], [3.486, 5.916, 16.601], [1.29, 3.219, 24.594], [3.042, 4.636, 25.075], [1.29, 1.974, 26.182], [8.296, 7.218, 26.185], [3.667, 9.18, 19.248], [6.542, 4.637, 25.075], [8.127, 3.149, 22.448], [6.537, 9.8, 23.053], [8.662, 8.114, 22.62], [3.785, 0.717, 18.867], [5.185, 2.132, 18.418], [8.281, 9.254, 20.922], [8.301, 8.468, 24.603], [0.29, 1.942, 15.419], [1.291, 5.747, 24.795], [10.042, 9.882, 25.088], [1.293, 8.468, 24.602], [1.172, 4.751, 22.24], [9.64, 0.308, 18.89], [10.046, 8.515, 26.564], [3.041, 8.516, 26.558], [8.291, 1.971, 26.18], [3.039, 3.269, 26.55], [3.69, 3.401, 18.757], [2.386, 2.056, 19.984], [10.04, 3.267, 26.555], [4.79, 0.498, 24.791], [2.466, 6.592, 18.669], [8.322, 0.089, 16.061], [4.711, 4.801, 20.961], [6.879, 7.308, 21.874], [6.646, 8.45, 20.073], [4.77, 3.395, 22.432], [4.793, 5.751, 24.787], [8.439, 2.22, 17.384], [6.539, 3.268, 26.546], [3.024, 4.363, 22.997], [3.039, 9.885, 25.084], [9.929, 0.083, 21.013], [3.046, 6.074, 26.603], [6.747, 0.834, 18.89], [8.293, 0.494, 24.796], [10.326, 7.106, 22.634], [1.25, 0.646, 20.618], [6.28, 2.018, 22.425], [3.041, 0.828, 26.606], [8.205, 3.972, 20.531], [1.289, 0.496, 24.797], [4.788, 3.224, 24.592], [6.541, 9.885, 25.083], [6.407, 4.65, 22.928], [6.543, 6.074, 26.602], [9.845, 4.305, 22.922], [8.297, 3.219, 24.594], [8.294, 5.747, 24.791], [1.772, 8.199, 22.427], [4.942, 0.191, 22.405], [4.79, 1.974, 26.176], [4.794, 7.22, 26.182], [10.042, 6.072, 26.607], [10.043, 4.634, 25.08], [8.167, 7.604, 15.876], [1.293, 7.219, 26.186], [3.88, 1.868, 21.423], [6.544, 8.516, 26.555], [3.135, 9.843, 22.968], [4.792, 8.473, 24.599], [6.539, 0.828, 26.604], [5.032, 6.437, 22.091], [1.429, 7.932, 13.412], [6.614, 7.984, 16.875], [1.484, 2.786, 16.43], [9.93, 8.498, 13.622], [4.476, 9.42, 13.942], [9.511, 3.138, 12.444], [7.293, 6.532, 19.299], [3.113, 2.706, 15.576], [4.718, 0.944, 14.299], [7.889, 4.888, 19.005], [0.671, 6.886, 19.397], [9.068, 4.506, 14.526], [4.811, 7.247, 20.234], [2.38, 8.739, 20.604], [2.332, 7.235, 16.535], [10.115, 9.662, 22.823], [8.194, 9.282, 14.217], [6.301, 4.003, 18.662], [3.063, 8.172, 15.013], [1.365, 3.514, 20.806], [9.864, 5.681, 19.423], [1.481, 6.297, 20.987], [5.9, 8.944, 15.555], [5.473, 2.093, 16.515], [5.202, 9.767, 20.666], [9.422, 5.799, 12.06], [9.736, 6.072, 15.934], [2.719, 8.802, 17.464], [8.716, 2.313, 15.28], [9.093, 1.651, 21.735], [8.629, 4.846, 17.376], [1.135, 6.658, 15.14], [0.489, 7.131, 17.446], [10.454, 8.387, 19.91], [4.366, 5.498, 18.804], [1.411, 2.035, 18.013], [8.227, 0.484, 17.881], [7.772, 8.969, 18.133], [5.421, 8.626, 18.254]]}, "structure_after_r2SCAN": {"cell_angstrom": [10.5, 10.5, 32.0], "elements": "O O O Si O O Si O O Si Si Si O O Si Si O Si O Si O Si Si Si O O Si O Si O O O Si Si O O Si O O Si O O Si O O O O O O O O O O Si O Si Si O O Si O O O O O O O O Si O O O O O O O Hf Hf Hf Hf Hf Hf O Hf O Hf O O O O Hf O Hf O O O Hf O O Hf O O O O O O Hf Hf O O O O Hf Hf O O O O O O O O O O Hf O O O O O Hf Hf Hf Hf O Hf O Hf O O O O O Hf Yb W W O Yb O O O O W W O O O W O Yb O O O O O O O O O Yb O Yb O O O O O Yb O W O O", "tags": "100100001000001110111101111100100010100001000010111100110001100001110101211222212111111212221122221122111111212121212111212221212211222212121221111111111111111111111111111111111111111", "positions_angstrom": [[0.464, 0.774, 12.343], [1.394, 6.51, 7.647], [8.62, 4.161, 5.39], [4.868, 2.473, 15.164], [8.257, 10.079, 8.93], [5.277, 7.773, 5.862], [3.845, 8.242, 6.43], [9.301, 0.424, 6.828], [5.335, 8.185, 10.453], [4.896, 7.31, 9.14], [1.675, 0.043, 9.016], [8.517, 4.153, 8.518], [9.757, 8.275, 7.561], [2.667, 0.768, 7.979], [7.586, 0.687, 9.98], [5.785, 4.31, 12.916], [7.368, 4.468, 12.7], [6.628, 7.547, 6.716], [4.227, 6.031, 9.87], [2.039, 0.54, 12.063], [3.958, 2.224, 10.017], [9.512, 1.48, 12.281], [4.367, 3.67, 6.433], [6.673, 8.6, 11.293], [8.813, 1.215, 10.878], [0.992, 4.557, 16.518], [9.044, 6.432, 10.567], [6.15, 6.574, 17.082], [2.022, 5.938, 6.265], [6.277, 7.185, 8.283], [6.757, 10.184, 10.922], [3.202, 4.806, 6.298], [3.911, 0.792, 6.968], [8.727, 9.536, 7.479], [6.632, 2.012, 9.629], [3.847, 7.892, 8.034], [8.976, 4.54, 12.906], [3.892, 2.138, 6.01], [4.679, 3.568, 8.022], [0.535, 7.675, 8.368], [0.061, 2.708, 6.559], [5.219, 3.1, 12.004], [7.195, 4.681, 6.06], [7.486, 8.92, 6.648], [1.434, 8.998, 8.612], [0.747, 5.16, 5.548], [8.672, 0.91, 13.553], [3.81, 9.864, 6.187], [10.319, 7.049, 9.74], [5.004, 5.653, 12.442], [6.526, 8.695, 12.919], [2.791, 1.945, 12.32], [7.202, 4.192, 7.598], [10.064, 4.243, 6.21], [7.931, 7.606, 10.87], [3.69, 5.834, 11.43], [5.148, 2.332, 8.951], [7.341, 6.294, 5.999], [0.371, 0.977, 8.814], [3.712, 2.919, 11.443], [2.183, 0.068, 10.523], [2.702, 7.331, 5.675], [9.688, 4.899, 7.661], [8.979, 2.593, 8.635], [5.714, 4.137, 5.582], [2.704, 6.946, 11.97], [2.986, 4.354, 11.383], [8.378, 5.11, 9.819], [9.943, 1.676, 7.683], [5.499, 3.796, 14.434], [5.21, 1.019, 7.964], [2.689, 9.897, 12.983], [10.439, 1.016, 26.562], [3.523, 7.25, 22.762], [3.794, 6.028, 16.567], [1.689, 3.409, 24.546], [3.442, 4.826, 25.027], [1.689, 2.164, 26.134], [8.695, 7.408, 26.137], [3.99, 9.564, 19.216], [6.941, 4.827, 25.026], [8.535, 3.383, 22.413], [6.9, 10.033, 23.008], [9.073, 8.233, 22.597], [4.06, 1.047, 18.866], [5.47, 2.444, 18.443], [8.662, 9.371, 20.947], [8.701, 8.658, 24.554], [0.514, 2.003, 15.457], [1.691, 5.937, 24.746], [10.442, 10.072, 25.04], [1.693, 8.658, 24.553], [1.55, 5.196, 22.3], [9.9, 0.594, 18.926], [10.445, 8.704, 26.516], [3.441, 8.706, 26.51], [8.69, 2.161, 26.132], [3.439, 3.459, 26.502], [3.997, 3.707, 18.831], [2.675, 2.414, 20.061], [10.44, 3.457, 26.507], [5.19, 0.688, 24.743], [2.748, 6.726, 18.598], [8.58, 0.231, 16.062], [5.126, 5.06, 20.975], [7.214, 7.509, 21.962], [6.937, 8.662, 20.188], [5.155, 3.632, 22.405], [5.192, 5.941, 24.738], [8.712, 2.421, 17.29], [6.938, 3.458, 26.498], [3.444, 4.648, 22.97], [3.439, 10.074, 25.036], [10.266, 0.283, 20.99], [3.446, 6.264, 26.555], [7.022, 1.162, 18.902], [8.693, 0.684, 24.747], [10.735, 7.191, 22.614], [1.542, 0.974, 20.639], [6.641, 2.248, 22.353], [3.44, 1.018, 26.558], [8.562, 4.177, 20.491], [1.688, 0.686, 24.749], [5.188, 3.414, 24.543], [6.94, 10.075, 25.035], [6.827, 4.825, 22.918], [6.942, 6.264, 26.554], [10.254, 4.511, 22.888], [8.696, 3.409, 24.545], [8.693, 5.937, 24.743], [2.14, 8.543, 22.386], [5.343, 0.473, 22.385], [5.189, 2.164, 26.128], [5.194, 7.41, 26.133], [10.441, 6.262, 26.559], [10.442, 4.824, 25.031], [8.43, 7.769, 16.038], [1.692, 7.409, 26.138], [4.201, 2.137, 21.434], [6.943, 8.706, 26.507], [3.524, 10.067, 22.938], [5.192, 8.663, 24.551], [6.938, 1.018, 26.556], [5.334, 6.672, 22.17], [1.671, 7.99, 13.477], [6.857, 8.176, 16.968], [1.671, 2.956, 16.45], [10.085, 8.237, 13.898], [4.694, 9.575, 14.001], [9.637, 3.094, 12.504], [7.539, 6.79, 19.291], [3.316, 2.878, 15.613], [4.9, 1.108, 14.351], [8.21, 5.15, 18.99], [0.975, 7.138, 19.346], [9.278, 4.616, 14.499], [5.13, 7.504, 20.362], [2.761, 9.064, 20.575], [2.644, 7.354, 16.558], [10.558, 9.771, 22.759], [8.395, 9.29, 14.346], [6.616, 4.245, 18.646], [3.309, 8.343, 15.012], [1.752, 3.91, 20.875], [10.104, 5.993, 19.449], [1.849, 6.61, 20.89], [6.195, 9.112, 15.569], [5.709, 2.316, 16.535], [5.55, 10.065, 20.639], [9.537, 5.771, 11.994], [10.031, 6.3, 15.796], [3.1, 8.945, 17.477], [8.953, 2.352, 15.224], [9.405, 1.802, 21.77], [8.926, 5.147, 17.352], [1.52, 6.679, 15.12], [0.778, 7.339, 17.372], [10.849, 8.701, 19.837], [4.717, 5.774, 18.893], [1.682, 2.334, 18.098], [8.477, 0.695, 17.899], [8.022, 9.252, 18.209], [5.705, 8.834, 18.338]]}, "run_times": ["melt and quench of 2 cells with the learned potential PET-MAD, 64 runs (183 atoms): 2,363 to 5,221 s each on 4 vCPUs (AMD EPYC, Intel Xeon).", "r²SCAN relaxation in VASP, 128 runs (183 atoms): 1,918 to 6,652 s each on 16 vCPUs (AMD EPYC, Intel Xeon).", "HSE06 single point in VASP, 4 runs (183 atoms): 1,917 to 3,871 s each on 16 vCPUs (AMD EPYC)."]}